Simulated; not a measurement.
{"formula": "V3CrC", "space_group": "C2/m", "property": "magnetic ground state among collinear orders", "method": {"name": "r²SCAN", "program": "dft", "known_error": "On metals of V to Ni other than oxides and halides in our tests, it told rightly whether a magnet has a net moment or is an antiferromagnet in 82 of 96, made strong magnets' net moments 14% too large on average, and gave moments to 13 of 22 that have no magnetic order. Its competing phases and elements may have used one too. Put on one zero, their energies agreed within 0.13 meV per atom in nine of ten, but about one magnetic run in fifty ended in another state."}, "notes": ["The moments are spins alone, and a site's is that within a sphere whose radius is about 0.4 of its atom's shortest bond.", "A label such as V1 counts that element's sites, in the structure's order.", "r²SCAN puts the magnetic metals Cr, Fe and Co too low in energy beside many of their compounds, so one that has been made can seem unstable, most of all where that element is among its competing phases."], "caution": "Some of these results are doubtful; see the notes after them.", "values": {"magnetic_order": "antiferromagnetic", "kind_of_order_is_decided_in_this_method": true, "net_moment_μB_per_formula_unit": 0.0, "site_moments_μB": {"V1": [0.34, -0.34], "V2": [0.51, -0.51], "V3": [0.19, -0.19], "Cr": [1.0, -1.0]}, "list_of_orders": [{"order": "the ground state's order (spins opposed in all of the Cr–V2 pairs at 2.42 Å)", "energy_meV_per_magnetic_atom": -8.3}, {"order": "no moments", "energy_meV_per_magnetic_atom": 0}]}, "structure": {"cell": {"a": 9.123, "b": 4.12, "c": 6.675, "beta": 112.48}, "sites": [["V", "4i", 0.1077, 0, 0.2172], ["V", "4i", 0.1383, 0, 0.6445], ["V", "4i", 0.3648, 0, 0.0698], ["Cr", "4i", 0.3806, 0, 0.5578], ["C", "4i", 0.1278, 0, 0.9346]], "relaxed_in": "r²SCAN", "starting_structure": "a calculated one from the Alexandria database"}, "ground_state": {"method": "r²SCAN", "program": "dft", "energy_above_hull_meV_per_atom": 82}, "notes_on_the_results": {"notes": ["By their coarse meshes of k-points, the list's energies can be several meV off.", "Spins are opposed in all of the Cr–V2 pairs at 2.43 Å and in all at 2.49 Å. Only some starts reach its moments, and DFT often gives such a metal moments that the real one lacks, so this one's may not be real.", "This is the lowest state found from 34 collinear starts. The list's distances and energies, per magnetic atom, are from rougher runs with fewer k-points, on the structure relaxed from parallel spins. With the two compared states relaxed and with the full k-points, this state lies 10.6 meV per magnetic atom below the state without moments. The atoms that count as magnetic here are 1/3 of the V and all of the Cr."]}}